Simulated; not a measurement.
{"formula": "LiNbO3", "space_group": "R-3", "property": "point defect", "of": {"defect": "F on O's site"}, "method": {"name": "HSE06 supercell at one k-point, with the atoms held where r²SCAN left them after a search in PBEsol, and corrected for its size", "program": "VASP 6.6.1, with our DFT code for the band gap and the permittivities, and pydefect 0.10.1 for the correction", "known_error": "Twenty donors' levels were 0.13 eV from measured ones on average, but the eight deeper than 0.1 eV were 0.3 off and the worst 1.2."}, "notes": ["Charges from +1 to −1 were calculated, in a supercell of 80 atoms whose images lie 10.4 Å apart. There, at one mean-value k-point, away from Γ, VASP relaxed eleven defect structures with PBEsol, and then, with r²SCAN, the best at each charge that the defect held. A relaxation stops, often at its first step in the second functional, once it is predicted to gain under 4 meV more in the first or 8 meV in the second, and that gain is counted. One that runs out of steps may have up to 50 meV left. The size correction (after Kumagai and Oba) uses a static permittivity of 11 to 27 by axis.", "Only the nearest neighbours are listed, so longer bonds may be left out.", "The remaining notes are on the crystal's structure and ground state.", "A real form can lie above another if it is made at high pressure or temperature. DFT can also misrank two forms, as r²SCAN puts rutile above anatase, and hcp Co above bcc.", "In a wide-gap oxide of Ti, V, Nb, Ta, Mo or W, the gap in r²SCAN is typically 0 to 15% below the measured edge of absorption, by our tests."], "caution": "Some of these results are doubtful; see the notes after them.", "values": {"host_band_gap_eV": 5.5, "stable_charges": [1, 0, -1], "transition_levels": [{"charges": "+1/0", "above_valence_band_eV": 4.32, "below_conduction_band_eV": 1.18}, {"charges": "0/-1", "above_valence_band_eV": 4.39, "below_conduction_band_eV": 1.11}]}, "structure": {"cell": {"a": 5.209, "c": 14.218}, "sites": [["Li", "6c", 0, 0, 0.1432], ["Nb", "6c", 0, 0, 0.3562], ["O", "18f", 0.0289, 0.3173, 0.2556]], "relaxed_in": "r²SCAN", "starting_structure": "a measured one from the Crystallography Open Database"}, "ground_state": {"method": "r²SCAN", "program": "our DFT code", "energy_above_hull_meV_per_atom": 31, "magnetic_order": "none"}, "notes_on_the_results": {"notes": ["VASP then ran HSE06 on four of the defect's structures and on the perfect cell, with the atoms held. Those are the states that were stable in r²SCAN or might become so, and the hybrid hasn't tested any other charge. The valence-band top is the perfect cell's highest level, moved by r²SCAN's step from its k-point to the true top, and the gap of 5.5 eV is HSE06's by our DFT code.", "As the Fermi level rises through the gap, the defect's charge goes from +1 to 0, then −1. (+1/0) lies 4.32 eV above the valence-band top and 1.18 eV below the conduction-band bottom. (0/−1) lies 4.39 eV above the valence-band top and 1.11 eV below the conduction-band bottom.", "Counting from the valence-band top, the study from r²SCAN's energies, in the same gap, has (+1/0) at 4.07 eV; (0/−1) unsettled at 4.65 eV. That study's energy at a charge of 0 isn't plain r²SCAN's, whose self-interaction tends to spread a carrier. The trapped electron's energy is taken from its orbital, as calculated in the same structure without that carrier.", "At a charge of +1, it has 2 Nb at 2.10 to 2.34 Å and 2 Li at 2.14 to 2.37 Å, where O had 2 Nb at 1.88 to 2.13 Å and 2 Li at 2.14 to 2.25 Å. At a charge of 0, with one unpaired electron and 83% of the atoms' spin on two Nb, it has 2 Li at 2.12 to 2.29 Å and 2 Nb at 2.17 to 2.29 Å, where O had 2 Nb at 1.88 to 2.13 Å and 2 Li at 2.14 to 2.25 Å. At a charge of −1, it has 2 Li at 2.10 to 2.25 Å and 2 Nb at 2.26 Å, where O had 2 Nb at 1.88 to 2.13 Å and 2 Li at 2.14 to 2.25 Å.", "With self-interaction taken out, the study in r²SCAN traps an electron 1.43 eV from the conduction-band bottom, at a charge of 0. Methods can differ by half an eV or more on such a carrier, even on one structure.", "The charge 0 is stable by only 0.03 eV, which is within this method's error, so it may not be stable at all. In the study in r²SCAN, the last electron at a charge of −1 is bound hardly more deeply, if at all, than one that traps itself in the perfect crystal, which gains 0.84 eV with its self-interaction avoided. So it may belong or pass to the host, and that charge may not be stable. In such a compound of Nb, HSE06's gap may be too wide as well as too narrow, and the levels' depths err with it.", "The remaining notes are on the crystal's structure and ground state.", "The crystal lies 31 meV per atom above another structure of this formula, a measured one (COD 2101175) in space group R3c."]}, "run_times": {"this_property": ["Our DFT code, r²SCAN single point (10 atoms, 98 k-points): 4 s on 4 vCPUs (AMD EPYC).", "Our DFT code, HSE06 single point with band energies (10 atoms, 4×4×4 k-mesh, bands at 3 k-points): 20 s on 16 vCPUs (AMD EPYC).", "Our DFT code, r²SCAN single point with band energies (10 atoms, 196 k-points, bands at 4 k-points): 6 s on 4 vCPUs (AMD EPYC).", "Our DFT code, r²SCAN DFPT Γ-point phonons, permittivity and Born charges with their ground state (10 atoms, 98 k-points, further k-points of its own for the field's response): 13 s on 16 vCPUs (AMD EPYC).", "pydefect, finite-size charge corrections, 16 runs: 2 to 4 s each on 4 vCPUs, summing to 43 s.", "Its runs, timed or not, include those on the perfect crystal, and the semilocal search for the defect's structures."]}}